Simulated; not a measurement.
{"formula": "LaZrTe3", "space_group": "C2/m", "property": "relaxed structure and formation energy", "method": {"name": "r²SCAN+rVV10", "program": "dft"}, "notes": ["A learned potential took the relaxation's first steps, and DFT finished it. No distortion of lower symmetry was looked for, except any that an order of spins or orbitals brings, so the crystal may be unstable against one.", "The values with spin–orbit coupling rest on a further run, with no atom moved and the spins started along c. All the others leave it out.", "The hull is built from a list of measured and predicted phases of these elements, in the same method. Most of those were relaxed by a learned potential and then loosely by DFT, which in a few left the potential's cell as it was.", "In our tests the cohesive energies of 22 transition metals missed by 0.4 eV per atom on average, and a compound carries its elements' errors in proportion.", "The states at the Fermi level are averaged over about 0.1 eV.", "A label such as Te1 counts that element's sites, in the structure's order.", "Our list of phases has no other structure of this formula, so none was compared.", "r²SCAN+rVV10 can give a metal moments that are too large, or that the real one lacks, and can choose the wrong order."], "caution": "Some of these results are doubtful; see the notes after them.", "structure": {"cell": {"a": 15.658, "b": 4.202, "c": 11.575, "beta": 125.22}, "sites": [["La", "4i", 0.0867, 0, 0.4174], ["Zr", "4i", 0.2522, 0, 0.8782], ["Te", "4i", 0.1007, 0, 0.9476], ["Te", "4i", 0.3304, 0, 0.6987], ["Te", "4i", 0.3884, 0, 0.3315]], "relaxed_in": "r²SCAN+rVV10", "before_relaxation": {"source": "a calculated one from the Alexandria database", "space_group": "C2/m", "cell": {"a": 15.781, "b": 4.168, "c": 11.675, "beta": 125.24}, "sites": [["La", "4i", 0.087, 0, 0.4185], ["Zr", "4i", 0.2499, 0, 0.8734], ["Te", "4i", 0.1022, 0, 0.9468], ["Te", "4i", 0.3307, 0, 0.7009], ["Te", "4i", 0.3904, 0, 0.3345]]}}, "values": {"formation_energy_eV_per_atom": -1.417, "energy_above_hull_meV_per_atom": 64, "cohesive_energy_eV_per_atom": 4.96, "band_gap_eV": 0.0, "states_at_fermi_level_per_eV_per_atom": 0.26, "unenhanced_sommerfeld_coefficient_mJ_per_K2_per_mol_of_atoms": 0.61, "density_g_per_cm3": 6.54, "volume_Å3_per_atom": 31.11, "magnetic_order": "antiferromagnetic", "kind_of_order_is_decided_in_this_method": false, "net_moment_μB_per_formula_unit": 0.0, "formation_energy_with_spin_orbit_eV_per_atom": -1.411, "band_gap_with_spin_orbit_eV": 0.0, "states_at_fermi_level_with_spin_orbit_per_eV_per_atom": 0.26, "dimensions_of_bonding": 3, "is_polar": false, "nearest_neighbours_Å": {"Zr–Te": 2.9, "La–Te": 3.15}, "neighbours": {"La": "8 Te at 3.15 to 3.49 Å", "Zr": "6 Te at 2.90 to 3.00 Å and 2 Zr at 3.55 Å [ZrTe₆ octahedron, angles 81 to 105°]", "Te1": "3 Zr (2 at 2.90 and 1 at 2.91 Å) and 1 La at 3.49 Å", "Te2": "1 Zr at 2.96 Å and 3 La (2 at 3.15 and 1 at 3.29 Å)", "Te3": "2 Zr at 3.00 Å (89° apart), 4 La (2 at 3.39 and 2 at 3.42 Å) and 1 Te at 3.42 Å"}, "lowest_mixture_of_other_formulas": [{"formula": "La2Te3", "space_group": "Pnma", "share_of_atoms": 0.5, "formation_energy_eV_per_atom": -1.885, "structure_is_by_analogy": true}, {"formula": "Zr5Te8", "space_group": "C2/m", "share_of_atoms": 0.433, "formation_energy_eV_per_atom": -1.08, "structure_is_by_analogy": true}, {"formula": "ZrTe", "space_group": "P-6m2", "share_of_atoms": 0.067, "formation_energy_eV_per_atom": -1.074, "structure_is_from": "the Materials Project"}], "energy_above_that_mixture_meV_per_atom": 64}, "notes_on_the_results": {"notes": ["Through its 8 Te, La shares faces with 3 La and 2 Zr, edges with 4 La, and corners with 8 Zr. Through its 6 Te, Zr shares faces with 2 La, edges with 4 Zr, and corners with 8 La.", "The formation energy is relative to double hcp La, ω-Zr (lower in r²SCAN+rVV10 than its usual form) and trigonal Te.", "The magnetic order is undecided, since the lowest states are too close to rank with confidence.", "It has no gap, as the valence and conduction bands overlap, by at least 0.46 eV.", "With spin–orbit coupling it has no gap, as the valence and conduction bands overlap by at least 0.43 eV. Without it there is none, as they overlap by at least 0.46 eV. The two overlaps come from different k-points, so a change in them needn't all be the coupling's."], "on_the_method": {"known_error": "On compounds with a large volume per atom in our tests, it missed measured formation enthalpies by 0.06 eV per atom and volumes by 1.7% on average. Its competing phases and elements may have used any of our builds. Put on one zero, their energies agreed within 0.13 meV per atom in nine of ten, but about one magnetic run in fifty ended in another state."}}, "run_times": {"relaxation_and_ground_state": ["The learned potential PET-MAD, first guess at the structure, which DFT may not use (10 atoms): 14 s on 4 vCPUs (AMD EPYC).", "r²SCAN+rVV10 single point, 2 runs (10 atoms): 14 s (108 k-points, light settings) and 17 s (36 k-points, spin-polarised) on 4 vCPUs (AMD EPYC).", "r²SCAN+rVV10 single point, 20 runs (spin-polarised): from 10 s (10 atoms, 120 k-points, light settings) to 58 s (10 atoms, 300 k-points) on 16 vCPUs, summing to 7.4 min.", "r²SCAN+rVV10 relaxation (10 atoms, 135 k-points, spin-polarised, 6 steps): 27 s on 16 vCPUs (AMD EPYC).", "r²SCAN+rVV10 single point (10 atoms, 108 k-points, spin-polarised, light settings): 64 s on 16 vCPUs (AMD EPYC).", "r²SCAN+rVV10 single point with band energies, 3 runs (20 atoms, 150 k-points, spin-polarised): from 60 s (bands at 42 k-points) to 1.9 min (bands at 125 k-points) on 16 vCPUs (AMD EPYC), summing to 4.0 min.", "r²SCAN+rVV10 single point with density of states (20 atoms, 40 k-points, 320-point k-mesh for the density of states, spin-polarised): 75 s on 16 vCPUs (AMD EPYC).", "r²SCAN+rVV10+SOC single point with density of states (20 atoms, 40 k-points, 320-point k-mesh for the density of states): 3.1 min on 16 vCPUs (AMD EPYC).", "r²SCAN+rVV10+SOC single point with band energies (20 atoms, 40 k-points, bands at 13 k-points): 2.1 min on 16 vCPUs (AMD EPYC).", "Together these used 5.2 vCPU-hours."]}}